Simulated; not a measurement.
{"formula": "CeRh2As2", "space_group": "P4/nmm", "property": "plasma frequency and Fermi velocity", "method": {"name": "r²SCAN", "program": "The DFT code and BoltzTraP2 26.3.1", "known_error": "In our tests on 28 metals, its plasma frequencies missed the measured ones by 13% in the median and were mostly too high, most of all in the magnets Fe and FeSn, at 1.7 and 2.6 times the measured."}, "notes": ["BoltzTraP2 interpolated the bands from 126 irreducible k-points. The sums over the Fermi surface are at 300 K, without spin–orbit coupling. The plasma frequency is Drude's, unscreened. All electrons are taken to have one mean free path λ, which isn't calculated. Correlations that make electrons heavier are left out.", "These are the figures of the magnetic order that is given, and can change much with that order.", "Where Ce's 4f states lie at the Fermi level, their correlation can make the real velocity and plasma frequency far lower.", "The remaining notes are on the crystal's structure and ground state.", "r²SCAN leaves the 4f electron of trivalent Ce at the Fermi level, which can make an insulator a metal. A partly filled 4f shell has several states in r²SCAN, and a calculation can end in one that is up to 0.1 eV per atom above the lowest.", "r²SCAN can give a metal moments that are too large, or that the real one lacks, and can choose the wrong order."], "structure": {"origin_choice": 2, "cell": {"a": 4.324, "c": 9.763}, "sites": [["Ce", "2c", 0.25, 0.25, 0.2555], ["Rh", "2a", 0.75, 0.25, 0], ["Rh", "2c", 0.25, 0.25, 0.6166], ["As", "2b", 0.75, 0.25, 0.5], ["As", "2c", 0.25, 0.25, 0.8657]], "relaxed_in": "r²SCAN", "starting_structure": "a calculated one from the Materials Project"}, "values": {"plasma_frequency_eV": 2.9, "rms_fermi_velocity_1e5_m_per_s": 3.12, "resistivity_times_mean_free_path_1e-16_ohm_m2": 19.9, "lowest_plasma_frequency_eV": 2.19, "highest_plasma_frequency_eV": 3.2, "resistivity_times_mean_free_path_along_best_axis_1e-16_ohm_m2": 16.2, "resistivity_times_mean_free_path_along_worst_axis_1e-16_ohm_m2": 36.1, "spin_polarisation_of_current_percent": 17}, "ground_state": {"method": "r²SCAN", "program": "dft", "energy_above_hull_meV_per_atom": 0, "magnetic_order": "ferrimagnetic"}, "notes_on_the_results": {"notes": ["The plasma frequency is 3.20 eV in the ab plane and 2.19 along c, with a root mean square of 2.90.", "The resistivity times λ is 16.2 × 10⁻¹⁶ Ω m² in the ab plane and 36.1 along c, with a harmonic mean of 19.9.", "The mean plasma frequency is 2.22 eV for the majority spin and 1.87 eV for the minority spin, which add in squares. In these sums the two spins have 0.32 and 0.28 states per eV and atom, with root-mean-square velocities of 3.25 and 2.95 × 10⁵ m/s. With one relaxation time, the current's spin polarisation is 17%, in favour of the majority spin."]}, "run_times": {"this_property": ["r²SCAN single point with band energies, 3 runs (10 atoms, 486 k-points, spin-polarised): from 1.9 min (bands at 50 k-points) to 2.4 min (bands at 320 k-points) on 16 vCPUs (AMD EPYC), summing to 6.1 min.", "BoltzTraP2, band interpolation and Boltzmann transport, 2 runs (10 atoms): 4 s (15 bands, 50 irreducible k-points) and 4 s (16 bands, 126 irreducible k-points) on 4 vCPUs (Intel Xeon).", "Together these used 98 vCPU-minutes."]}}